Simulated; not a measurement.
{"formula": "Cs3RbCd2Sn2", "space_group": "Pm", "property": "effective masses", "method": {"name": "r²SCAN without spin–orbit coupling or phonons, as the bare bands' conductivity masses, averaged over each edge's carriers at 300 K", "program": "The DFT code and BoltzTraP2 26.3.1", "known_error": "In our tests against HSE06 with spin–orbit coupling, r²SCAN's mean masses were 8% off for the electrons of 12 semiconductors and 13% off for the holes of nine, which were mostly too light."}, "notes": ["A carrier's mass is the harmonic mean over directions.", "The distance to the next band is the least at one k-point, among the states within 0.1 eV of the edge."], "caution": "The crystal's structure or ground state is in some doubt; see the notes after the results.", "structure": {"cell": {"a": 7.262, "b": 6.952, "c": 7.577, "beta": 107.23}, "sites": [["Cs", "1a", 0, 0, 0], ["Cs", "1a", 0.345, 0, 0.6722], ["Cs", "1b", 0.0641, 0.5, 0.3619], ["Rb", "1b", 0.7245, 0.5, 0.6925], ["Cd", "2c", 0.5315, 0.249, 0.1864], ["Sn", "1a", 0.7741, 0, 0.4346], ["Sn", "1b", 0.3028, 0.5, 0.9288]], "relaxed_in": "r²SCAN", "starting_structure": "a calculated one from the Open Quantum Materials Database"}, "values": {"electron_mass_mₑ": 0.64, "electron_masses_by_direction_mₑ": {"along b": 0.53, "at 9° from [10−1]": 0.56, "at 6° from [101]": 1.0}, "electron_density_of_states_mass_mₑ": 0.65, "effective_density_of_conduction_states_at_300_K_per_cm3": 1.3e+19, "conduction_bottom_at": "Γ", "distance_to_the_next_conduction_band_eV": 0.5, "hole_mass_mₑ": 1.9, "hole_masses_by_direction_mₑ": {"at 5° from [10−1]": 1.2, "at 3° from [101]": 2.9, "along b": 2.9}, "hole_density_of_states_mass_mₑ": 3.0, "effective_density_of_valence_states_at_300_K_per_cm3": 1.3e+20, "valence_top_at": "Γ", "distance_to_the_next_valence_band_eV": 0.3}, "ground_state": {"method": "r²SCAN", "program": "dft", "energy_above_hull_meV_per_atom": 2, "magnetic_order": "none"}, "notes_on_the_results": {"notes": ["The remaining notes are on the crystal's structure and ground state.", "In r²SCAN, a gap as narrow as this crystal's is often half the real one, or less."]}, "run_times": {"this_property": ["r²SCAN single point with band energies (8 atoms, 72 k-points, bands at 48 k-points): 60 s on 4 vCPUs (Intel Xeon).", "r²SCAN single point with band energies, 4 runs (8 atoms, 72 k-points): from 31 s (bands at 263 k-points) to 46 s (bands at 320 k-points) on 16 vCPUs (Intel Xeon), summing to 2.5 min.", "BoltzTraP2, band interpolation and Boltzmann transport (8 atoms, 6 bands, 563 irreducible k-points): 7 s on 4 vCPUs (AMD EPYC).", "Together these used 44 vCPU-minutes."]}}